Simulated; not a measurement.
{"formula": "Ag2Te", "space_group": "P2_1/c", "property": "relaxed structure and ground state", "method": {"name": "r²SCAN", "program": "dft", "spin_orbit_shift_from": {"band gap": "r²SCAN+SOC", "formation energy": "r²SCAN+SOC"}, "in_general": "The crystal is relaxed with density functional theory in a plane-wave PAW code, using r²SCAN, a meta-GGA functional, with spin. DFT starts from a learned potential's guess (PET-MAD or PET-OMat) where that lies near the starting structure, and from the starting structure too where the guess goes far. A few collinear magnetic orders are tried wherever a moment survives, and the relaxation keeps the starting symmetry unless such an order lowers it. All this is at 0 K, for perfectly ordered crystals, without zero-point energy, spin–orbit coupling, a Hubbard U or long-range dispersion forces."}, "structure": {"cell": {"a": 8.003, "b": 4.496, "c": 9.062, "beta": 121.97}, "sites": [["Ag", "4e", 0.0322, 0.1185, 0.1586], ["Ag", "4e", 0.3345, 0.6443, 0.3465], ["Te", "4e", 0.2725, 0.1468, 0.5314]], "relaxed_in": "r²SCAN", "starting_structure": "a measured one from the Crystallography Open Database", "before_relaxation": {"space_group": "P2_1/c", "cell": {"a": 8.058, "b": 4.468, "c": 8.977, "beta": 123.03}, "sites": [["Ag", "4e", 0.0188, 0.1507, 0.1478], ["Ag", "4e", 0.3327, 0.6617, 0.337], ["Te", "4e", 0.2718, 0.1584, 0.5293]]}}, "values": {"volume_Å3_per_atom": 23.05, "density_g_per_cm3": 8.24, "formation_energy_eV_per_atom": -0.094, "cohesive_energy_eV_per_atom": 2.76, "band_gap_eV": 0.0, "formation_energy_with_spin_orbit_eV_per_atom": -0.088, "band_gap_with_spin_orbit_eV": 0.0, "magnetic_order": "none"}, "measured": ["Measured at 295 K: a = 8.058 Å, b = 4.468 Å, c = 8.977 Å and β = 123.03° (Acta Crystallographica C, 1993; COD 2001429). The relaxed volume is 2.1% larger. In the measured cell, the relaxed fractional coordinates put every atom within 0.18 Å of its measured place."], "notes_on_the_results": {"notes": ["Relaxed Ag₂Te: space group P2_1/c, 12 atoms in the primitive cell, 23.05 Å³ per atom, 8.24 g/cm³", "Neighbours: Ag1 has 6 Ag at 2.85 to 3.16 Å and 4 Te at 2.87 to 3.18 Å. Ag2 has 4 Te at 2.88 to 3.01 Å and 4 Ag at 2.91 to 3.16 Å. Te has 8 Ag at 2.87 to 3.18 Å.", "Formation energy: −0.094 eV per atom, from fcc Ag (space group Fm-3m) and trigonal Te (space group P3_121).", "Magnetism: no moments. No lower state came from starting with parallel spins.", "Band gap (r²SCAN): none, as the valence and conduction bands overlap, by at least 0.09 eV. The density of states at the Fermi level, averaged over about 0.1 eV, is under 0.02 per eV per atom.", "Band gap in r²SCAN, with spin–orbit coupling: none, as the valence and conduction bands overlap by at least 0.02 eV. Without it there is none, as they overlap by at least 0.09 eV. The two overlaps come from different k-points, so a change in them needn't all be the coupling's. The coupling raises the density of states at the Fermi level by 0.01 per eV per atom, to 0.02.", "In r²SCAN the coupling raises the formation energy by 0.006 eV per atom, to −0.088."]}, "run_times": {"this_calculation": ["r²SCAN single point, 2 runs (12 atoms): 12 s (120 k-points, light settings) and 27 s (32 k-points, spin-polarised) on 4 vCPUs (AMD EPYC).", "r²SCAN single point, 3 runs (12 atoms): from 9 s to 26 s (both of those: 120 k-points, spin-polarised, light settings) on 16 vCPUs (AMD EPYC), summing to 48 s.", "r²SCAN relaxation (12 atoms, 140 k-points, 6 steps): 37 s on 16 vCPUs (AMD EPYC).", "r²SCAN single point with band energies, 3 runs (12 atoms, 168 k-points): from 11 s (bands at 28 k-points) to 20 s (bands at 222 k-points) on 16 vCPUs, summing to 45 s.", "r²SCAN single point with density of states (12 atoms, 80 k-points, 640-point k-mesh for the density of states): 28 s on 16 vCPUs (Intel Xeon).", "r²SCAN+SOC single point with density of states (12 atoms, 80 k-points, 640-point k-mesh for the density of states): 4.3 min on 16 vCPUs (AMD EPYC).", "r²SCAN+SOC single point with band energies (12 atoms, 80 k-points, bands at 15 k-points): 57 s on 16 vCPUs (AMD EPYC).", "Together these used 2.2 vCPU-hours."]}}